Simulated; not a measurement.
{"title": "The residual resistivity of PdAl (B20) with a long-range order of 0.75", "composition, at.%": {"Al": 50.0, "Pd": 50.0}, "the perfect crystal": "PdAl (B20), P2_13 (198)", "series": ["The residual resistivity of PdAl (B20) as it loses its order", "The residual resistivity of aluminides with a long-range order of about 0.75"], "method": "The Kubo–Greenwood formula, summed by our own script on the levels and velocities of plane-wave PAW DFT in VASP 6.6.1, in r²SCAN, PBEsol and LDA, all on structures that PBEsol relaxed at 400 eV on 2×2×2 k-points. Each method has one self-consistent run on each cell, on 8 other inequivalent k-points, at 400 eV, with a Gaussian smearing of 0.1 eV and the PBE PAW datasets Al and Pd. These cells have no spin, since PBEsol, begun with parallel moments, had kept none over 0.15 μB by the end of its relaxation, though its iterations can lose weak ones. A periodic cell conducts perfectly by itself, so each one's conductivity, as a mean over directions, was summed with an added scattering rate η of 0.1 to 0.5 eV (a Lorentzian's half width), and fitted to 1/(ρ + aη) + cη. The result is the cells' mean ρ, and the extrapolation is our own. The atoms are at rest, so it leaves out phonons, as well as grain boundaries, surfaces, spin–orbit coupling and localisation beyond the cell.", "structures found by": "Three supercells of different shapes each had 96 Al and 96 Pd sites. In each, 12 random atoms of each element swapped places. The long-range order is 1 less the shares of each element's sites that hold the other, so that 0 is random. Each cell was shaken and relaxed on the learned potential PET-MAD, and PBEsol then relaxed its atoms and its cell. The disorder is frozen in, and wasn't annealed. We didn't calculate whether the crystal would hold so much, or would hold it in this form, so a real film may instead have other defects, clusters or a second phase.", "our tests": "We compared about 680 of our results with about 3 defects for each 100 sites, in PBEsol, with the dilute limit by another method and program, which they needn't match exactly. In hosts with ample carriers, about 530 defects with no spin gave a median of 0.99 times that limit, with four fifths between 0.78 and 1.22 times, and all between 0.3 and 2.5. Another 70 weak scatterers, whose limit is under 5 µΩ·cm, gave 0.8 to 2.3 times, and 34 that were run with spin 0.2 to 1.9. In semimetals and other hosts with few carriers, 46 gave 0.1 to 3.3 times. That leaves out the cases that we call unresolved and ten whose guests lay in another place, and no larger amount was compared. The functionals share these errors, so their spread is no bound on them.", "lab check": "This method narrowly passed its lab check on crystals. r²SCAN (or PBEsol, for three with moments) was off by a factor of 1.32 on average, where our limit for passing is 1.35, against the measured residual resistivities of 21 crystals with 2 to 26% of vacancies or solutes. It gave 0.6 to 1.3 times the measured value, but 3.5 times for one nitride whose perfect crystal is unstable. It put in the right order all ten pairs that differ only in amount, and whose measured values differ by over 20%. None had interstitials or exchanged atoms, and none was of NiAl, TiN, Ru, Mo, Rh or Ir.", "results": {"r²SCAN": {"the residual resistivity, in µΩ·cm": 90.4, "the same from each cell alone, µΩ·cm": [82.7, 96.2, 92.3], "the same from η of 0.2 to 0.6 eV, µΩ·cm": 93.4, "the same for the perfect crystal, which should give zero, µΩ·cm": 2.8, "states at the Fermi level, per eV and atom": 0.28, "the perfect crystal's states there": 0.25, "energy over the perfect crystal, eV per atom": 0.174}, "PBEsol": {"the residual resistivity, in µΩ·cm": 89.1, "the same from each cell alone, µΩ·cm": [81.9, 94.1, 91.2], "the same from η of 0.2 to 0.6 eV, µΩ·cm": 92.3, "the same for the perfect crystal, which should give zero, µΩ·cm": 3.3, "states at the Fermi level, per eV and atom": 0.3, "the perfect crystal's states there": 0.26, "energy over the perfect crystal, eV per atom": 0.175}, "LDA": {"the residual resistivity, in µΩ·cm": 88.3, "the same from each cell alone, µΩ·cm": [81.3, 93.4, 90.3], "the same from η of 0.2 to 0.6 eV, µΩ·cm": 91.6, "the same for the perfect crystal, which should give zero, µΩ·cm": 3.3, "states at the Fermi level, per eV and atom": 0.3, "the perfect crystal's states there": 0.26, "energy over the perfect crystal, eV per atom": 0.179}}, "the methods' range, as % of their mean": 2, "each element's rough share of the states at the Fermi level within the atoms' spheres, in r²SCAN, %": {"Al": 15, "Pd": 85}, "the relaxed cells, in PBEsol": {"density, g/cm³": 7.58, "the perfect crystal's density, g/cm³": 7.78, "swelling over the perfect crystal with as many sites, % by volume (unsure by 0.5 points or more)": 2.6, "the largest principal strain of any cell against the perfect crystal, at equal volumes, % (unsure by up to 2 points)": 1.1, "rms move of the atoms from their sites, Å": 0.21, "shortest and typical distance from an atom of the first element to the nearest of the second, Å": {"Al–Al": [2.55, 2.76], "Al–Pd": [2.39, 2.5], "Pd–Pd": [2.64, 2.78]}}, "the first cell": {"vectors, Å": [[-0.003, -9.74, -9.753], [0.103, -9.787, 9.799], [-14.674, 0.075, -0.079]], "atoms, Å": [["Al", -5.72, -10.66, 4.14], ["Al", -6.41, -13.85, 1.64], ["Al", -8.0, -11.21, 0.71], ["Al", -8.61, -12.77, 3.43], ["Al", -9.04, -13.8, 0.75], ["Al", -5.68, -5.57, -0.82], ["Al", -8.1, -6.43, -4.13], ["Al", -8.93, -8.05, -1.77], ["Al", -6.48, -8.93, 1.62], ["Al", -8.08, -6.47, 0.7], ["Al", -8.94, -7.91, 3.32], ["Al", -5.57, -15.21, -0.99], ["Al", -6.48, -9.14, 6.52], ["Al", -8.7, -7.97, 7.92], ["Al", -5.47, -10.49, 8.96], ["Al", -6.84, -3.89, -3.2], ["Al", -9.01, -3.06, -1.79], ["Al", -5.41, -10.5, -5.59], ["Al", -6.62, -4.07, 1.75], ["Al", -8.12, -1.64, 0.85], ["Al", -5.64, -10.51, -0.92], ["Al", -6.59, -14.01, -3.38], ["Al", -7.92, -11.13, -4.15], ["Al", -9.15, -12.81, -1.86], ["Al", -5.34, -15.57, 3.92], ["Al", -6.39, -8.91, -8.23], ["Al", -7.85, -16.34, 0.67], ["Al", -9.1, -8.01, -6.71], ["Al", -6.68, -8.13, -5.49], ["Al", -0.83, -10.64, 4.2], ["Al", -1.26, -13.82, 1.93], ["Al", -3.15, -11.33, 0.64], ["Al", -3.97, -12.89, 3.1], ["Al", -3.71, -14.13, 0.66], ["Al", -0.73, -5.69, -0.74], ["Al", -1.57, -8.97, -3.17], ["Al", -4.2, -7.97, -1.9], ["Al", -0.83, -5.72, 4.19], ["Al", -1.91, -8.9, 1.74], ["Al", -3.21, -6.57, 0.72], ["Al", -4.2, -7.99, 3.19], ["Al", -0.67, -15.45, -0.58], ["Al", -1.77, -9.0, 6.65], ["Al", -3.32, -6.61, 5.75], ["Al", -0.71, -0.86, -0.73], ["Al", -1.6, -4.25, -3.12], ["Al", -3.06, -11.35, 5.71], ["Al", -4.11, -3.21, -1.51], ["Al", -4.25, -4.13, -4.11], ["Al", -0.82, -10.64, -5.53], ["Al", -1.66, -4.18, 1.72], ["Al", -3.13, -1.83, 0.85], ["Al", -4.16, -3.36, 3.33], ["Al", -0.75, -10.53, -0.79], ["Al", -1.71, -13.89, -3.07], ["Al", -3.19, -11.52, -3.96], ["Al", -0.64, -15.36, 4.19], ["Al", -1.62, -9.19, -8.17], ["Al", -3.1, -16.74, 0.74], ["Al", -2.07, -8.01, -5.79], ["Al", -10.18, -10.49, 4.19], ["Al", -11.72, -13.65, 1.62], ["Al", -13.92, -12.78, 0.53], ["Al", -12.84, -10.38, 3.29], ["Al", -11.41, -12.95, 4.17], ["Al", -10.53, -5.66, -0.76], ["Al", -11.45, -8.96, -3.21], ["Al", -12.94, -6.57, -4.19], ["Al", -13.88, -8.07, -1.88], ["Al", -10.42, -5.42, 4.31], ["Al", -11.22, -8.89, 1.77], ["Al", -12.85, -6.34, 0.79], ["Al", -13.91, -7.81, 3.35], ["Al", -14.09, -8.75, 0.71], ["Al", -10.61, -15.05, -1.06], ["Al", -11.41, -9.15, 6.37], ["Al", -12.9, -6.45, 5.66], ["Al", -13.93, -8.14, 7.92], ["Al", -11.41, -17.72, -0.82], ["Al", -10.47, -0.81, -0.9], ["Al", -11.48, -4.17, -3.1], ["Al", -13.03, -11.51, 5.71], ["Al", -13.91, -3.21, -1.73], ["Al", -10.22, -10.59, -5.76], ["Al", -11.28, -4.02, 1.69], ["Al", -13.0, -1.69, 0.57], ["Al", -13.96, -3.3, 3.15], ["Al", -12.9, -10.49, -6.6], ["Al", -10.56, -10.44, -0.72], ["Al", -12.9, -11.57, -4.05], ["Al", -13.76, -13.11, -2.0], ["Al", -10.51, -5.81, -5.56], ["Al", -11.47, -8.91, -8.12], ["Al", -13.11, -16.25, 0.75], ["Al", -13.91, -7.97, -6.6], ["Al", -10.46, -16.11, 1.58], ["Pd", -7.97, -10.32, 3.01], ["Pd", -6.22, -13.2, 4.15], ["Pd", -5.52, -11.49, 1.63], ["Pd", -6.43, -8.97, -3.25], ["Pd", -9.09, -8.88, -4.28], ["Pd", -8.07, -5.54, -1.76], ["Pd", -6.61, -7.96, -0.72], ["Pd", -5.69, -6.26, -3.32], ["Pd", -5.64, -5.58, 4.09], ["Pd", -9.02, -8.89, 0.68], ["Pd", -8.14, -5.54, 3.02], ["Pd", -6.55, -8.17, 4.12], ["Pd", -5.63, -6.55, 1.58], ["Pd", -8.16, -6.37, 5.52], ["Pd", -8.96, -8.97, 5.63], ["Pd", -8.15, -15.19, -1.6], ["Pd", -6.47, -17.76, -0.77], ["Pd", -5.69, -6.66, 6.58], ["Pd", -7.86, -11.48, 5.59], ["Pd", -9.26, -4.18, -4.24], ["Pd", -7.91, -10.45, 8.19], ["Pd", -6.61, -3.1, -0.7], ["Pd", -5.32, -11.61, 6.67], ["Pd", -8.95, -12.69, -6.78], ["Pd", -9.04, -4.13, 0.52], ["Pd", -7.83, -10.16, -6.65], ["Pd", -6.53, -12.74, -5.6], ["Pd", -5.55, -11.47, -8.02], ["Pd", -8.9, -13.49, -4.21], ["Pd", -8.15, -10.43, -1.68], ["Pd", -6.88, -12.88, -0.69], ["Pd", -5.62, -11.59, -3.19], ["Pd", -9.08, -18.64, 0.62], ["Pd", -8.12, -15.3, 2.99], ["Pd", -5.45, -16.14, 1.41], ["Pd", -3.19, -10.48, 3.17], ["Pd", -1.8, -13.03, 4.35], ["Pd", -0.75, -11.18, 1.72], ["Pd", -3.07, -6.31, -4.3], ["Pd", -3.84, -9.06, -4.18], ["Pd", -3.2, -5.58, -1.66], ["Pd", -1.64, -8.03, -0.69], ["Pd", -0.59, -6.66, -3.18], ["Pd", -4.19, -8.97, 0.6], ["Pd", -3.08, -5.67, 3.15], ["Pd", -1.74, -8.08, 4.23], ["Pd", -0.64, -6.68, 1.74], ["Pd", -3.93, -8.16, 7.97], ["Pd", -4.18, -9.12, 5.45], ["Pd", -3.01, -15.38, -1.54], ["Pd", -1.45, -17.93, -0.64], ["Pd", -0.72, -6.66, 6.65], ["Pd", -2.97, -10.69, 8.18], ["Pd", -1.67, -3.26, -0.67], ["Pd", -0.66, -11.58, 6.68], ["Pd", -4.18, -4.19, 0.8], ["Pd", -3.05, -10.56, -6.58], ["Pd", -1.75, -12.98, -5.53], ["Pd", -0.59, -11.53, -7.95], ["Pd", -4.17, -12.84, -1.29], ["Pd", -4.09, -13.89, -3.95], ["Pd", -3.1, -10.32, -1.74], ["Pd", -1.47, -13.0, -0.56], ["Pd", -0.68, -11.54, -3.11], ["Pd", -4.48, -8.07, -6.59], ["Pd", -4.05, -9.25, -9.05], ["Pd", -3.01, -15.28, 2.84], ["Pd", -0.67, -16.53, 1.89], ["Pd", -12.66, -10.69, 0.88], ["Pd", -13.78, -12.79, 3.12], ["Pd", -10.25, -11.66, 1.89], ["Pd", -13.89, -9.12, -4.35], ["Pd", -12.94, -5.62, -1.73], ["Pd", -11.63, -8.03, -0.66], ["Pd", -10.52, -6.61, -3.13], ["Pd", -12.81, -5.51, 3.19], ["Pd", -11.47, -8.02, 4.14], ["Pd", -10.46, -6.5, 1.74], ["Pd", -13.95, -9.09, 5.48], ["Pd", -12.97, -15.53, -1.63], ["Pd", -10.57, -6.82, 6.73], ["Pd", -13.85, -4.17, -4.17], ["Pd", -12.82, -10.41, 8.01], ["Pd", -11.5, -3.17, -0.77], ["Pd", -10.54, -11.56, 6.5], ["Pd", -13.94, -4.12, 0.68], ["Pd", -11.59, -12.67, -5.78], ["Pd", -10.7, -11.27, -8.21], ["Pd", -11.45, -13.88, -3.28], ["Pd", -14.05, -13.94, -4.28], ["Pd", -12.96, -10.44, -1.84], ["Pd", -11.6, -12.77, -0.67], ["Pd", -10.46, -11.25, -3.27], ["Pd", -13.85, -9.01, -9.08], ["Pd", -12.68, -15.39, 3.13], ["Pd", -11.51, -8.13, -5.69]]}, "run_times": ["relaxations with the learned potential PET-MAD, and not DFT, 4 runs (192 atoms): 50 to 80 s each on 4 vCPUs (AMD EPYC).", "PBEsol test for moments, in VASP, 4 runs (192 atoms): 879 to 1,011 s each on 32 vCPUs (AMD EPYC).", "PBEsol relaxation, in VASP, 4 runs (192 atoms): 1,008 to 2,355 s each on 32 vCPUs (AMD EPYC).", "r²SCAN single point with optical matrix elements, in VASP, 6 runs (192 atoms): 1,023 to 3,862 s each on 32 vCPUs (AMD EPYC, Intel Xeon).", "PBEsol single point with optical matrix elements, in VASP, 6 runs (192 atoms): 852 to 1,758 s each on 32 vCPUs (AMD EPYC, Intel Xeon).", "LDA single point with optical matrix elements, in VASP, 6 runs (192 atoms): 1,001 to 1,642 s each on 32 vCPUs (AMD EPYC, Intel Xeon)."]}